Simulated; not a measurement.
{"formula": "MnN2F2", "space_group": "C2/m", "property": "band gap and magnetic moments under pressure", "method": {"name": "r²SCAN+rVV10, from cells of slightly less and more volume with the shape and atoms relaxed, at 0 K", "program": "dft", "known_error": "In our tests of r²SCAN on nine mostly stiff crystals without moments, the gap's dE/d ln V was on average 1.0 eV from the measured one and its dE/dP 7 meV per GPa, though a soft crystal's error per GPa can be many times that, and those tests say nothing of a magnet's slopes."}, "notes": ["Its molecules, chains or layers are only weakly bound to one another, so the modulus, and any slope per GPa, is rough.", "The remaining notes are on the crystal's structure and ground state.", "Without a U, the gap in r²SCAN+rVV10 of a compound with moments on an open d shell can be several times too narrow.", "r²SCAN+rVV10 can choose the wrong magnetic order, or give one to a crystal that really has none."], "caution": "Some of these results are doubtful; see the notes after them.", "structure": {"cell": {"a": 5.784, "b": 3.336, "c": 7.535, "beta": 93.8}, "sites": [["Mn", "2a", 0, 0, 0], ["N", "4i", 0.0194, 0, 0.43], ["F", "4i", 0.3229, 0, 0.8776]], "relaxed_in": "r²SCAN+rVV10", "starting_structure": "a calculated one from the Alexandria database"}, "values": {"gap_slope_with_pressure_meV_per_GPa": 62.6, "gap_slope_with_log_volume_eV": -1.14, "least_direct_gap_slope_with_log_volume_eV": -1.25, "log_moment_slope_with_log_volume": 0.0, "hydrostatic_bulk_modulus_GPa": 18.2}, "ground_state": {"method": "r²SCAN+rVV10", "program": "dft", "energy_above_hull_meV_per_atom": 70, "band_gap_eV": 2.86, "magnetic_order": "ferromagnetic", "kind_of_order_is_decided_in_this_method": false}, "notes_on_the_results": {"notes": ["With 2% less and more volume (steps of 0.02 in ln V), and the shape and atoms relaxed, in the same magnetic order, the pressure changes by +0.40 and −0.33 GPa, which is a bulk modulus of 18.2 GPa. Each 1% of volume changes a by 0.04%, b by 0.07% and c by 0.85%, and the angles too.", "The r²SCAN+rVV10 gap changes by +25 meV when squeezed and by −20 meV when stretched, so dE/d ln V is −1.14 eV and dE/dP is 62.6 meV per GPa.", "The least direct gap changes by +28 meV when squeezed and by −22 meV when stretched, so its dE/d ln V is −1.25 eV and its dE/dP is 68.6 meV per GPa.", "The integral of the spin density's size, which is 1.00 μB per atom, changes by 0.00% when squeezed and by 0.00% when stretched, so d ln m/d ln V is 0.00. The net moment doesn't change.", "In this method a strain lowers the structure's energy, so it is mechanically unstable, and these results are for it with its symmetry kept.", "The remaining notes are on the crystal's structure and ground state.", "The magnetic order is undecided, since the lowest states are too close to rank with confidence."]}, "run_times": {"this_property": ["r²SCAN+rVV10 relaxation in a fixed cell, 9 runs (5 atoms, 484 k-points, spin-polarised): from 8 s (1 step) to 14 s (5 steps) on 16 vCPUs (AMD EPYC), summing to 1.7 min.", "r²SCAN+rVV10 single point with band energies, 3 runs (5 atoms, 484 k-points, spin-polarised): from 7 s (bands at 99 k-points) to 8 s (bands at 107 k-points) on 16 vCPUs (AMD EPYC), summing to 23 s.", "Together these used 34 vCPU-minutes."]}}